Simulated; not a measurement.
{"formula": "Y2Sc3Si4", "space_group": "Pnma", "property": "relaxed structure and formation energy", "method": {"name": "r²SCAN", "program": "dft", "known_error": "On alloys and other crystals with few anions or none in our tests, it missed measured formation enthalpies by 0.05 eV per atom and volumes by 1.5% on average. Its competing phases and elements may have used any of our builds. Put on one zero, their energies agreed within 0.13 meV per atom in nine of ten, but about one magnetic run in fifty ended in another state."}, "notes": ["A learned potential took the relaxation's first steps, and DFT finished it. No distortion of lower symmetry was looked for, except any that an order of spins or orbitals brings, so the crystal may be unstable against one.", "The hull is built from a list of measured and predicted phases of these elements, in the same method. Most of those were relaxed by a learned potential and then loosely by DFT, which in a few left the potential's cell as it was.", "In our tests the cohesive energies of 22 transition metals missed by 0.4 eV per atom on average, and a compound carries its elements' errors in proportion.", "The states at the Fermi level are averaged over about 0.1 eV.", "A label such as Sc1 counts that element's sites, in the structure's order.", "The formation energy is relative to hcp Y (ferromagnetic in r²SCAN, unlike the real metal; the moments lower that metal by about 40 meV per Y atom), hcp Sc (ferromagnetic in r²SCAN, unlike the real metal; the moments lower that metal by about 40 meV per Sc atom) and diamond Si."], "values": {"formation_energy_eV_per_atom": -0.892, "energy_above_hull_meV_per_atom": 0, "cohesive_energy_eV_per_atom": 5.23, "band_gap_eV": 0.0, "states_at_fermi_level_per_eV_per_atom": 0.79, "unenhanced_sommerfeld_coefficient_mJ_per_K2_per_mol_of_atoms": 1.87, "density_g_per_cm3": 3.85, "volume_Å3_per_atom": 20.39, "magnetic_order": "none", "dimensions_of_bonding": 3, "is_polar": false, "nearest_neighbours_Å": {"Si–Si": 2.54, "Sc–Si": 2.73, "Y–Si": 2.94}, "neighbours": {"Y": "7 Si at 2.94 to 3.31 Å, 4 Sc at 3.40 to 3.58 Å and 3 Y (2 at 3.71 and 1 at 3.77 Å)", "Sc1": "6 Si at 2.77 to 3.00 Å, 4 Sc (2 at 3.20 and 2 at 3.21 Å) and 4 Y (2 at 3.40 and 2 at 3.43 Å)", "Sc2": "6 Si at 2.73 to 2.86 Å, 3 Sc (1 at 3.20, 1 at 3.21 and 1 at 3.48 Å) and 2 Y at 3.54 and 3.58 Å", "Si1": "1 Si at 2.54 Å, 4 Sc (1 at 2.83, 2 at 2.86 and 1 at 2.88 Å) and 4 Y (2 at 2.96 and 2 at 3.02 Å)", "Si2": "1 Si at 2.54 Å, 6 Sc (2 at 2.73, 3 at 2.77 and 1 at 3.00 Å) and 2 Y at 3.06 Å", "Si3": "1 Si at 2.54 Å, 4 Sc at 2.74 to 2.97 Å and 4 Y at 2.94 to 3.31 Å"}, "lowest_mixture_of_other_formulas": [{"formula": "YSi", "space_group": "Cmcm", "share_of_atoms": 0.37, "formation_energy_eV_per_atom": -0.9, "structure_is_from": "the Materials Project"}, {"formula": "YSc4Si4", "space_group": "P2_12_12_1", "share_of_atoms": 0.333, "formation_energy_eV_per_atom": -0.854, "structure_is_by_analogy": true}, {"formula": "Sc5Si3", "space_group": "P6_3/mcm", "share_of_atoms": 0.296, "formation_energy_eV_per_atom": -0.81, "structure_is_from": "the Materials Project"}], "energy_above_that_mixture_meV_per_atom": -34}, "structure": {"cell": {"a": 7.092, "b": 13.987, "c": 7.402}, "sites": [["Y", "8d", 0.0111, 0.0974, 0.176], ["Sc", "4c", 0.3373, 0.25, 0.002], ["Sc", "8d", 0.1698, 0.1257, 0.6765], ["Si", "4c", 0.2138, 0.25, 0.3732], ["Si", "4c", 0.4664, 0.25, 0.6162], ["Si", "8d", 0.1578, 0.5388, 0.4645]], "relaxed_in": "r²SCAN", "before_relaxation": {"source": "a guess, made by putting other elements into another crystal's structure, and relaxing or resizing it with learned potentials", "space_group": "Pnma", "cell": {"a": 7.094, "b": 14.003, "c": 7.404}, "sites": [["Y", "8d", 0.0123, 0.097, 0.1779], ["Sc", "4c", 0.3412, 0.25, 0.0013], ["Sc", "8d", 0.1712, 0.1237, 0.6761], ["Si", "4c", 0.2165, 0.25, 0.3754], ["Si", "4c", 0.4676, 0.25, 0.6165], ["Si", "8d", 0.1585, 0.54, 0.4658]]}}, "notes_on_the_results": {"notes": ["Another structure of this formula, one built by analogy with a form of Tb₂Ti₃Si₄, in space group P4_12_12, lies 3 meV per atom below the crystal, which counts as a tie, and has nearly the same volume.", "The relaxed crystal is itself among the listed phases, one built by analogy with a form of Tb₂Sc₃Si₄.", "No lower state came from starting with parallel or opposed spins."]}, "run_times": {"relaxation_and_ground_state": ["The learned potential PET-MAD, first guess at the structure, which DFT may not use (36 atoms): 19 s on 4 vCPUs (AMD EPYC).", "r²SCAN single point, 14 runs: from 12 s (36 atoms, 48 k-points, light settings) to 1.8 min (36 atoms, 48 k-points, spin-polarised, light settings) on 16 vCPUs (Intel Xeon), summing to 12 min.", "r²SCAN relaxation (36 atoms, 72 k-points, 6 steps): 41 s on 16 vCPUs (Intel Xeon).", "r²SCAN single point with band energies (36 atoms, 64 k-points, bands at 94 k-points): 74 s on 16 vCPUs (Intel Xeon).", "Together these used 3.8 vCPU-hours."]}}